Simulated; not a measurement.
{"formula": "CoAuSnSe3", "space_group": "Cmcm", "property": "band gap", "method": {"name": "HSE06, without phonons or spin–orbit coupling", "program": "dft", "known_error": "In our tests HSE06 left no gap in two magnets that are measured to have one of about 1 eV or more."}, "notes": ["The calculation keeps the crystal's symmetry, so it could miss a gap that needs orbitals or charges to order, or atoms to pair.", "The remaining notes are on the crystal's structure and ground state.", "Without a U, r²SCAN can turn an insulating sulfide or selenide with moments into a metal, as r²SCAN did GaV₄S₈ in our tests, though most such metals had no gap in HSE06 either.", "r²SCAN can give a metal moments that are too large, or that the real one lacks, and can choose the wrong order."], "values": {"band_gap_eV": 0.0, "sizes_of_the_largest_moments_within_atomic_spheres_μB": {"Co": 0.95}}, "structure": {"cell": {"a": 3.716, "b": 13.927, "c": 10.082}, "sites": [["Co", "4a", 0, 0, 0], ["Au", "4c", 0, 0.3302, 0.25], ["Sn", "4c", 0, 0.6782, 0.25], ["Se", "4c", 0, 0.036, 0.25], ["Se", "8f", 0, 0.3889, 0.0172]], "relaxed_in": "r²SCAN", "starting_structure": "a calculated one from the Open Quantum Materials Database"}, "ground_state": {"method": "r²SCAN", "program": "dft", "energy_above_hull_meV_per_atom": 90, "band_gap_eV": 0.0, "band_gap_with_spin_orbit_eV": 0.0, "magnetic_order": "antiferromagnetic"}, "notes_on_the_results": {"notes": ["The valence and conduction bands overlap, by at least 0.20 eV."]}, "run_times": {"this_property": ["HSE06 single point with band energies, 2 runs (24 atoms, 36 k-points, bands at 9 k-points, spin-polarised): 2.0 to 2.4 min each on 32 vCPUs (AMD EPYC).", "PBEsol+U single point, 2 runs (24 atoms, 6 k-points, spin-polarised): 11 to 20 s each on 4 vCPUs (AMD EPYC).", "PBEsol+U search for the lowest filling of the orbitals (24 atoms, 6 k-points, spin-polarised, light settings): 6.0 min on 4 vCPUs (AMD EPYC).", "Together these used 2.8 vCPU-hours."]}}